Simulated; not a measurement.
{"formula": "Hf2TiAg", "space_group": "P4/mmm", "property": "relaxed structure and formation energy", "method": {"name": "r²SCAN", "program": "dft", "known_error": "On alloys and other crystals with few anions or none in our tests, it missed measured formation enthalpies by 0.05 eV per atom and volumes by 1.5% on average. Its competing phases and elements may have used any of our builds. Put on one zero, their energies agreed within 0.13 meV per atom in nine of ten, but about one magnetic run in fifty ended in another state."}, "notes": ["A learned potential took the relaxation's first steps, and DFT finished it. No distortion of lower symmetry was looked for, except any that an order of spins or orbitals brings, so the crystal may be unstable against one.", "The values with spin–orbit coupling rest on a further run, with no atom moved. All the others leave it out.", "The hull is built from a list of measured and predicted phases of these elements, in the same method. Most of those were relaxed by a learned potential and then loosely by DFT, which in a few left the potential's cell as it was.", "In our tests the cohesive energies of 22 transition metals missed by 0.4 eV per atom on average, and a compound carries its elements' errors in proportion.", "The states at the Fermi level are averaged over about 0.1 eV.", "The formation energy is relative to hcp Hf, ω-Ti (lower in r²SCAN than its usual form) and fcc Ag.", "Our list of phases has no other structure of this formula, so none was compared."], "values": {"formation_energy_eV_per_atom": -0.017, "energy_above_hull_meV_per_atom": 62, "cohesive_energy_eV_per_atom": 5.09, "band_gap_eV": 0.0, "states_at_fermi_level_per_eV_per_atom": 0.79, "unenhanced_sommerfeld_coefficient_mJ_per_K2_per_mol_of_atoms": 1.87, "density_g_per_cm3": 10.9, "volume_Å3_per_atom": 19.53, "magnetic_order": "none", "formation_energy_with_spin_orbit_eV_per_atom": -0.017, "band_gap_with_spin_orbit_eV": 0.0, "states_at_fermi_level_with_spin_orbit_per_eV_per_atom": 0.8, "dimensions_of_bonding": 3, "is_polar": false, "nearest_neighbours_Å": {"Hf–Ti": 2.97, "Hf–Ag": 3.01}, "neighbours": {"Hf": "4 Ti at 2.97 Å, 4 Ag at 3.01 Å and 4 Hf at 3.09 Å [cuboctahedron]", "Ti": "8 Hf at 2.97 Å and 4 Ti at 3.09 Å [cuboctahedron]", "Ag": "8 Hf at 3.01 Å and 4 Ag at 3.09 Å [cuboctahedron]"}, "lowest_mixture_of_other_formulas": [{"formula": "Hf2Ag", "space_group": "I4/mmm", "share_of_atoms": 0.75, "formation_energy_eV_per_atom": -0.105, "structure_is_from": "the Materials Project"}, {"formula": "Ti", "share_of_atoms": 0.25}], "energy_above_that_mixture_meV_per_atom": 62}, "structure": {"cell": {"a": 3.093, "c": 8.167}, "sites": [["Hf", "2g", 0, 0, 0.2464], ["Ti", "1c", 0.5, 0.5, 0], ["Ag", "1d", 0.5, 0.5, 0.5]], "relaxed_in": "r²SCAN", "before_relaxation": {"source": "a calculated one from the Alexandria database", "space_group": "P4/mmm", "cell": {"a": 3.12, "c": 8.113}, "sites": [["Hf", "2g", 0, 0, 0.2432], ["Ti", "1c", 0.5, 0.5, 0], ["Ag", "1d", 0.5, 0.5, 0.5]]}}, "notes_on_the_results": {"notes": ["No lower state came from starting with parallel or opposed spins."]}, "run_times": {"relaxation_and_ground_state": ["The learned potential PET-MAD, first guess at the structure, which DFT may not use (4 atoms): 13 s on 4 vCPUs (AMD EPYC).", "r²SCAN single point, 18 runs: from 6 s (4 atoms, 384 k-points, light settings) to 22 s (8 atoms, 243 k-points, spin-polarised, light settings) on 4 vCPUs (AMD EPYC), summing to 3.9 min.", "r²SCAN relaxation (4 atoms, 486 k-points, 6 steps): 13 s on 4 vCPUs (AMD EPYC).", "r²SCAN relaxation (4 atoms, 2,700 k-points, 5 steps): 14 s on 16 vCPUs (AMD EPYC).", "r²SCAN single point with band energies (4 atoms, 588 k-points, bands at 256 k-points): 10 s on 4 vCPUs (AMD EPYC).", "r²SCAN single point with density of states (4 atoms, 2,000 k-points): 18 s on 4 vCPUs (AMD EPYC).", "r²SCAN+SOC single point with density of states (4 atoms, 2,000 k-points): 20 s on 16 vCPUs (AMD EPYC).", "Together these used 28 vCPU-minutes."]}}